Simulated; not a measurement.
{"formula": "RhPtAu2Bi6", "space_group": "P2_1/c", "property": "Bader charges", "method": {"name": "r²SCAN+rVV10, with Bader's analysis of the density", "program": "our DFT code", "known_error": "In our tests on over 100 crystals, our DFT code's and VASP's mean charges of an element differed by 0.01 e in the median, and by about 0.3 e at most, in perchlorates, where our DFT code's match a calculation with all the electrons."}, "notes": ["Sites are numbered by element in the order of the structure's list, and are given only where an element's atoms differ by 0.05 e or more.", "A Bader charge is not an oxidation state: in a salt it's usually smaller, and in an alloy it also counts how the atoms share the space.", "Our own script averages the atoms' charges, and gives any maximum of the density on a bond between two like atoms of a non-metal or metalloid to those atoms.", "Electrons between the atoms, as in an electride, count as an atom's unless the density has a maximum there.", "The values leave out spin–orbit coupling."], "structure": {"cell": {"a": 7.374, "b": 6.849, "c": 12.09, "beta": 125.3}, "sites": [["Rh", "2a", 0, 0, 0], ["Pt", "2d", 0.5, 0, 0.5], ["Au", "4e", 0.1623, 0.1691, 0.701], ["Bi", "4e", 0.1004, 0.1724, 0.416], ["Bi", "4e", 0.2637, 0.6439, 0.4175], ["Bi", "4e", 0.4243, 0.5147, 0.7471]], "relaxed_in": "r²SCAN+rVV10", "starting_structure": "a calculated one from the Alexandria database"}, "values": {"mean_charges_e": {"Rh": -0.48, "Pt": -0.85, "Au": -0.59, "Bi": 0.42}, "charges_of_unlike_sites_e": {"Bi1": 0.48, "Bi2": 0.43, "Bi3": 0.34}, "mean_basin_volumes_Å3": {"Rh": 19.6, "Pt": 23.9, "Au": 23.8, "Bi": 26.4}}, "ground_state": {"method": "r²SCAN+rVV10", "program": "our DFT code", "energy_above_hull_meV_per_atom": 82, "magnetic_order": "none"}, "run_times": {"this_property": ["Our DFT code, r²SCAN+rVV10 single point with Bader charges (20 atoms, 200 k-points): 67 s on 16 vCPUs (Intel Xeon)."]}}